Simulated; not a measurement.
{"formula": "TlAgZn2Cl6", "space_group": "C2/c", "property": "Bader charges", "method": {"name": "r²SCAN+rVV10, with Bader's analysis of the density", "program": "our DFT code", "known_error": "In our tests on over 100 crystals, our DFT code's and VASP's mean charges of an element differed by 0.01 e in the median, and by about 0.3 e at most, in perchlorates, where our DFT code's match a calculation with all the electrons."}, "notes": ["A Bader charge is not an oxidation state: in a salt it's usually smaller, and in an alloy it also counts how the atoms share the space.", "Our own script averages the atoms' charges, and gives any maximum of the density on a bond between two like atoms of a non-metal or metalloid to those atoms.", "The values leave out spin–orbit coupling.", "The remaining notes are on the crystal's structure and ground state.", "r²SCAN+rVV10 puts Cu's and Ag's filled d levels too high, so such a compound's gap is typically 1 to 2 eV too narrow, and can close."], "caution": "The crystal's structure or ground state is in some doubt; see the notes after the results.", "structure": {"cell": {"a": 12.748, "b": 13.588, "c": 6.247, "beta": 97.7}, "sites": [["Tl", "4e", 0, 0.1011, 0.25], ["Ag", "4e", 0, 0.7162, 0.25], ["Zn", "8f", 0.195, 0.4205, 0.2594], ["Cl", "8f", 0.1181, 0.286, 0.1044], ["Cl", "8f", 0.1298, 0.0972, 0.7191], ["Cl", "8f", 0.1414, 0.4326, 0.598]], "relaxed_in": "r²SCAN+rVV10", "starting_structure": "a calculated one from the Alexandria database"}, "values": {"mean_charges_e": {"Tl": 0.77, "Ag": 0.63, "Zn": 1.18, "Cl": -0.63}, "mean_basin_volumes_Å3": {"Tl": 30.9, "Ag": 21.8, "Zn": 12.6, "Cl": 31.0}}, "ground_state": {"method": "r²SCAN+rVV10", "program": "our DFT code", "energy_above_hull_meV_per_atom": 41, "magnetic_order": "none"}, "notes_on_the_results": {"notes": ["The remaining notes are on the crystal's structure and ground state.", "The crystal's relaxation moved far from the starting structure."]}, "run_times": {"this_property": ["Our DFT code, r²SCAN+rVV10 single point with Bader charges (20 atoms, 80 k-points): 29 s on 16 vCPUs (Intel Xeon)."]}}